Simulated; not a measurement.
{"formula": "La5Bi4Te", "space_group": "Immm", "property": "electric field gradients and quadrupole couplings", "method": {"name": "r²SCAN+rVV10", "program": "dft", "known_error": "In our tests on 74 crystals, 83 quadrupole couplings of various elements lay typically 10% from the measured ones, and within 25% four times in five, though small ones can be far off."}, "notes": ["The gradients are for atoms at rest. Vzz is the tensor's principal value of largest size. A coupling is the size of eQVzz/h, for the isotope's tabulated quadrupole moment Q (Stone, IAEA, INDC(NDS)-0833, 2021, and for Bi arXiv:2503.19488). A site's number counts its element's sites in the structure's order. The gradients are calculated with harder PAW data than usual, which can change the gradients at elements other than Bi by about a tenth.", "Spin–orbit coupling is left out, which can move the gradients at and beside Bi and Te. In our tests it moved some heavy elements' by next to nothing, and Bi's in Bi₂Se₃ by over half.", "At La1, La2, La3 and Te, a coarser mesh of k-points may change the gradient by up to a quarter, or by 0.04 × 10²¹ V/m² where it is small."], "caution": "Some of these results are doubtful; see the notes after them.", "structure": {"cell": {"a": 4.669, "b": 6.59, "c": 23.285}, "sites": [["La", "2a", 0, 0, 0], ["La", "4i", 0, 0, 0.2002], ["La", "4i", 0, 0, 0.3986], ["Bi", "4j", 0.5, 0, 0.0992], ["Bi", "4j", 0.5, 0, 0.3006], ["Te", "2d", 0.5, 0, 0.5]], "relaxed_in": "r²SCAN+rVV10", "starting_structure": "a calculated one from the Alexandria database"}, "values": {"sites": {"La1": {"Vzz_1e21_V_per_m2": 5.81, "asymmetry": 0.01, "isotope": "139La", "quadrupole_coupling_size_MHz": 28.9, "highest_NQR_line_MHz": 6.2}, "La2": {"Vzz_1e21_V_per_m2": -0.67, "asymmetry": 0.0, "isotope": "139La", "quadrupole_coupling_size_MHz": 3.35, "highest_NQR_line_MHz": 0.717}, "La3": {"Vzz_1e21_V_per_m2": -2.37, "asymmetry": 0.2, "isotope": "139La", "quadrupole_coupling_size_MHz": 11.8, "highest_NQR_line_MHz": 2.52}, "Bi1": {"Vzz_1e21_V_per_m2": 1.6, "asymmetry": 0.56, "Vzz_axis": "along b (towards a neighbouring La)", "isotope": "209Bi", "quadrupole_coupling_size_MHz": 16.3, "highest_NQR_line_MHz": 2.64}, "Bi2": {"Vzz_1e21_V_per_m2": -1.76, "asymmetry": 0.44, "Vzz_axis": "along a", "isotope": "209Bi", "quadrupole_coupling_size_MHz": 18.0, "highest_NQR_line_MHz": 2.95}, "Te": {"Vzz_1e21_V_per_m2": 2.0, "asymmetry": 0.32}}}, "ground_state": {"method": "r²SCAN+rVV10", "program": "dft", "energy_above_hull_meV_per_atom": 3, "magnetic_order": "none"}, "notes_on_the_results": {"notes": ["At Bi1, a coarser mesh of k-points changes the gradient by 9%.", "At Bi2, a coarser mesh of k-points changes the gradient by 9%.", "By Löwdin's projections, Bi1's p orbital along the axis of Vzz holds 1.29 electrons, and the two across it 1.29 each on average; Bi2's p orbital along the axis of Vzz holds 1.29 electrons, and the two across it 1.29 each on average. These counts move charge from anions to cations, so they compare only between sites with like neighbours, and to about 0.03 electron. In our tests an imbalance of under 0.2 electron followed the gradient poorly."]}, "run_times": {"this_property": ["r²SCAN+rVV10 single point with electric field gradients, 2 runs (10 atoms, 800 eV cutoff): 60 s (560 k-points) and 2.0 min (1,200 k-points) on 16 vCPUs (AMD EPYC).", "r²SCAN+rVV10 single point (10 atoms, 288 k-points): 26 s on 16 vCPUs (AMD EPYC).", "Together these used 55 vCPU-minutes."]}}